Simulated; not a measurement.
{"formula": "SnGe3Te4", "space_group": "Pmn2_1", "property": "Raman spectrum", "method": {"name": "harmonic modes at Γ, from force constants by displacements in r²SCAN+rVV10, and Born charges and Raman tensors by perturbation theory in r²SCAN, with Placzek's formula for a powder's areas at 532 nm and 300 K, off resonance", "program": "The DFT code, with our own scripts for the modes, their symmetries and their areas", "known_error": "In our tests on 40 insulators, half of 110 measured Raman lines were met within 1.4%, and nine in ten within 7%; none of those crystals had an imaginary mode at Γ."}, "notes": ["Strongest means of largest area. Widths aren't calculated, and a narrow line may stand taller.", "A mode whose frequency is imaginary or zero has no Raman strength.", "Only a few kinds of bond are examined in naming a mode's motion, so it may also stretch others.", "A negative frequency is an imaginary one.", "Stability away from Γ wasn't calculated.", "The values leave out spin–orbit coupling.", "The remaining notes are on the crystal's structure and ground state.", "Without spin–orbit coupling, a narrow gap in r²SCAN+rVV10 of a compound of Sb, Te, Hg or Tl can be too wide as well as too narrow."], "caution": "Some of these results are doubtful; see the notes after them.", "structure": {"cell": {"a": 12.126, "b": 6.128, "c": 6.145}, "sites": [["Sn", "2a", 0, 0.2387, 0], ["Ge", "2a", 0, 0.7777, 0.4872], ["Ge", "4b", 0.2495, 0.2838, 0.4846], ["Te", "2a", 0, 0.2435, 0.5167], ["Te", "2a", 0, 0.7458, 0.033], ["Te", "4b", 0.2435, 0.7411, 0.5326]], "relaxed_in": "r²SCAN+rVV10", "starting_structure": "a calculated one from the Alexandria database"}, "values": {"lines_allowed_by_symmetry": 45, "strongest_line_cm-1": null, "strongest_line_percent_of_area": null, "strongest_line_efficiency_1e-9_per_cm_per_sr": null, "total_efficiency_1e-9_per_cm_per_sr": null, "lines": [{"frequency_cm-1": -40, "symmetry": "B1", "area_percent_of_strongest": null, "kinetic_energy_and_motion": "Ge 66%, Te 33%; stretches Ge–Te"}, {"frequency_cm-1": -14, "symmetry": "A2", "area_percent_of_strongest": null, "kinetic_energy_and_motion": "Ge 88%; stretches Ge–Te"}, {"frequency_cm-1": 37, "symmetry": "A1", "area_percent_of_strongest": null, "kinetic_energy_and_motion": "Sn 53%, Te 39%"}, {"frequency_cm-1": 38, "symmetry": "A2", "area_percent_of_strongest": null, "kinetic_energy_and_motion": "Te 40%, Ge 32%, Sn 28%"}, {"frequency_cm-1": 39, "symmetry": "B2", "area_percent_of_strongest": null, "kinetic_energy_and_motion": "Te 46%, Sn 43%"}, {"frequency_cm-1": 41, "symmetry": "B1", "area_percent_of_strongest": null, "kinetic_energy_and_motion": "Te 57%, Ge 38%"}, {"frequency_cm-1": 45, "symmetry": "A2", "area_percent_of_strongest": null, "kinetic_energy_and_motion": "Te 49%, Ge 37%"}, {"frequency_cm-1": 47, "symmetry": "B2", "area_percent_of_strongest": null, "kinetic_energy_and_motion": "Sn 50%, Te 40%"}, {"frequency_cm-1": 49, "symmetry": "A1", "area_percent_of_strongest": null, "kinetic_energy_and_motion": "Te 51%, Ge 40%"}, {"frequency_cm-1": 53, "symmetry": "A1", "area_percent_of_strongest": null, "kinetic_energy_and_motion": "Te 45%, Sn 41%"}, {"frequency_cm-1": 53, "symmetry": "B1", "area_percent_of_strongest": null, "kinetic_energy_and_motion": "Sn 38%, Ge 33%, Te 28%"}, {"frequency_cm-1": 55, "symmetry": "B2", "area_percent_of_strongest": null, "kinetic_energy_and_motion": "Te 56%, Ge 32%"}, {"frequency_cm-1": 56, "symmetry": "A2", "area_percent_of_strongest": null, "kinetic_energy_and_motion": "Te 92%"}, {"frequency_cm-1": 62, "symmetry": "B2", "area_percent_of_strongest": null, "kinetic_energy_and_motion": "Te 55%, Ge 37%"}, {"frequency_cm-1": 65, "symmetry": "A1", "area_percent_of_strongest": null, "kinetic_energy_and_motion": "Te 55%, Ge 35%"}, {"frequency_cm-1": 66, "symmetry": "A2", "area_percent_of_strongest": null, "kinetic_energy_and_motion": "Te 63%, Ge 36%"}, {"frequency_cm-1": 69, "symmetry": "A1", "area_percent_of_strongest": null, "kinetic_energy_and_motion": "Te 51%, Ge 38%"}, {"frequency_cm-1": 75, "symmetry": "B1", "area_percent_of_strongest": null, "kinetic_energy_and_motion": "Te 67%, Ge 33%"}, {"frequency_cm-1": 78, "symmetry": "B2", "area_percent_of_strongest": null, "kinetic_energy_and_motion": "Te 63%, Ge 30%"}, {"frequency_cm-1": 79, "symmetry": "A1", "area_percent_of_strongest": null, "kinetic_energy_and_motion": "Ge 54%, Te 46%; stretches Ge–Te"}, {"frequency_cm-1": 83, "symmetry": "B2", "area_percent_of_strongest": null, "kinetic_energy_and_motion": "Ge 55%, Te 43%; stretches Ge–Te"}, {"frequency_cm-1": 85, "symmetry": "B1", "area_percent_of_strongest": null, "kinetic_energy_and_motion": "Te 83%, Ge 15%"}, {"frequency_cm-1": 85, "symmetry": "A2", "area_percent_of_strongest": null, "kinetic_energy_and_motion": "Te 78%, Ge 20%; stretches Ge–Te"}, {"frequency_cm-1": 91, "symmetry": "A2", "area_percent_of_strongest": null, "kinetic_energy_and_motion": "Te 70%, Sn 24%; stretches Sn–Te"}, {"frequency_cm-1": 94, "symmetry": "B1", "area_percent_of_strongest": null, "kinetic_energy_and_motion": "Te 96%"}, {"frequency_cm-1": 96, "symmetry": "A1", "area_percent_of_strongest": null, "kinetic_energy_and_motion": "Ge 57%, Te 42%; stretches Ge–Te"}, {"frequency_cm-1": 97, "symmetry": "B2", "area_percent_of_strongest": null, "kinetic_energy_and_motion": "Ge 52%, Te 48%; stretches Ge–Te"}, {"frequency_cm-1": 102, "symmetry": "B1", "area_percent_of_strongest": null, "kinetic_energy_and_motion": "Ge 52%, Sn 31%, Te 17%; stretches Ge–Te"}, {"frequency_cm-1": 102, "symmetry": "A2", "area_percent_of_strongest": null, "kinetic_energy_and_motion": "Ge 52%, Te 47%; stretches Ge–Te"}, {"frequency_cm-1": 103, "symmetry": "A1", "area_percent_of_strongest": null, "kinetic_energy_and_motion": "Ge 66%, Te 27%; stretches Ge–Te"}, {"frequency_cm-1": 104, "symmetry": "B2", "area_percent_of_strongest": null, "kinetic_energy_and_motion": "Te 70%, Sn 27%; stretches Sn–Te"}, {"frequency_cm-1": 106, "symmetry": "A1", "area_percent_of_strongest": null, "kinetic_energy_and_motion": "Te 63%, Sn 21%, Ge 16%; stretches Sn–Te"}, {"frequency_cm-1": 114, "symmetry": "A1", "area_percent_of_strongest": null, "kinetic_energy_and_motion": "Te 93%; stretches Sn–Te"}, {"frequency_cm-1": 117, "symmetry": "B2", "area_percent_of_strongest": null, "kinetic_energy_and_motion": "Te 52%, Ge 39%"}, {"frequency_cm-1": 118, "symmetry": "A1", "area_percent_of_strongest": null, "kinetic_energy_and_motion": "Te 53%, Ge 26%, Sn 21%; stretches Sn–Te"}, {"frequency_cm-1": 119, "symmetry": "A2", "area_percent_of_strongest": null, "kinetic_energy_and_motion": "Ge 55%, Te 23%, Sn 21%; stretches Ge–Te"}, {"frequency_cm-1": 122, "symmetry": "B2", "area_percent_of_strongest": null, "kinetic_energy_and_motion": "Te 55%, Ge 25%, Sn 20%; stretches Sn–Te and Ge–Te"}, {"frequency_cm-1": 125, "symmetry": "B2", "area_percent_of_strongest": null, "kinetic_energy_and_motion": "Te 50%, Ge 45%; stretches Ge–Te"}, {"frequency_cm-1": 127, "symmetry": "B1", "area_percent_of_strongest": null, "kinetic_energy_and_motion": "Ge 64%, Te 32%; stretches Ge–Te"}, {"frequency_cm-1": 127, "symmetry": "A1", "area_percent_of_strongest": null, "kinetic_energy_and_motion": "Ge 53%, Te 37%; stretches Ge–Te"}, {"frequency_cm-1": 130, "symmetry": "B2", "area_percent_of_strongest": null, "kinetic_energy_and_motion": "Ge 68%, Te 31%; stretches Ge–Te"}, {"frequency_cm-1": 131, "symmetry": "A1", "area_percent_of_strongest": null, "kinetic_energy_and_motion": "Ge 64%, Te 35%; stretches Ge–Te"}, {"frequency_cm-1": 136, "symmetry": "A2", "area_percent_of_strongest": null, "kinetic_energy_and_motion": "Ge 66%, Te 29%; stretches Ge–Te"}, {"frequency_cm-1": 139, "symmetry": "B1", "area_percent_of_strongest": null, "kinetic_energy_and_motion": "Ge 69%, Te 27%; stretches Ge–Te"}, {"frequency_cm-1": 139, "symmetry": "B2", "area_percent_of_strongest": null, "kinetic_energy_and_motion": "Ge 68%, Te 31%; stretches Ge–Te"}], "optical_modes_by_where_symmetry_allows_them": {"Raman": "10A2", "Raman and infrared": "13A1 + 9B1 + 13B2"}, "mean_electronic_permittivity": 41.49}, "ground_state": {"method": "r²SCAN+rVV10", "program": "dft", "energy_above_hull_meV_per_atom": 41, "magnetic_order": "none"}, "notes_on_the_results": {"notes": ["In r²SCAN+rVV10 the least direct gap is only 0.57 eV, under our limit of 0.7 eV, below which a response of third order depends strongly on the gap, and may not be converged. So the lines' areas are unsettled, and nothing that rests on them counts as a value.", "Its lines under 50 cm⁻¹ aren't counted among the strongest, in the shares or in the efficiencies. They lie close to the laser's own line, and their areas go nearly as the inverse square of an unsure frequency. As calculated, and in percent of the strongest line above 50 cm⁻¹, those areas are 5 at 37, 2 at 38, under 1 at 39, 2 at 41, under 1 at 45, 4 at 47 and 22 at 49 cm⁻¹.", "By the unsettled areas, the line of largest area above 50 cm⁻¹, at 96 cm⁻¹ and of symmetry A1, has an efficiency of 1486413 × 10⁻⁹ per cm and steradian, and 25% of the area of all the transverse lines above 50 cm⁻¹. Together, they have 5958748 × 10⁻⁹ per cm and steradian.", "In the vibration at 96 cm⁻¹, with the largest move of an atom taken as 0.1 Å, the first-order changes of length include −0.15 to +0.16 Å for Ge–Te (2.78 to 3.34 Å long, and changing most at 2.82).", "For the three strongest lines above 50 cm⁻¹ by the unsettled areas, the sites with at least 15% of the kinetic energy are: Ge2 (57%) and Te3 (42%) in the A1 line at 96 cm⁻¹; Te1 (42%), Ge1 (36%) and Ge2 (17%) in the A1 line at 79 cm⁻¹; Te1 (35%), Sn (21%), Ge1 (20%) and Te2 (15%) in the A1 line at 118 cm⁻¹. An element's sites are numbered in the structure's order.", "With a least direct gap of only 0.57 eV in r²SCAN+rVV10, the Raman strengths are rough, and in our test a gap of 1.2 eV gave ZnO the wrong strongest line. They grow fast as a gap narrows, so any error in the gap shows in them, and a laser of 2.33 eV that is near the real gap, or above it, gives other strengths, by resonance.", "An imaginary frequency means that in r²SCAN+rVV10 the crystal would distort along that vibration. Moving the atoms along the vibration at 40i cm⁻¹ would lower the space group to Pc.", "Polar modes are given at their transverse frequencies, with only the Raman area that is scattered within about 15 cm⁻¹ of those. Their longitudinal and oblique waves scatter at other frequencies, up to 157 cm⁻¹, and are left out of the lines, the total and the shares."]}, "run_times": {"this_property": ["r²SCAN+rVV10 finite-difference Γ-point phonons with their ground state, 2 runs (16 atoms): 7.5 min (100 k-points) and 24 min (392 k-points) on 16 vCPUs (AMD EPYC).", "r²SCAN DFPT permittivity and Born charges with their ground state (16 atoms, 100 k-points, 630-point k-mesh for the density and further k-points of its own for the field's response): 8.0 min on 32 vCPUs (AMD EPYC).", "r²SCAN DFPT Raman tensors and χ⁽²⁾ with their ground state (16 atoms, 32 k-points, 1,320-point k-mesh for the density and further k-points of its own for the field's response): 73 min on 32 vCPUs (AMD EPYC).", "Together these used 52 vCPU-hours."]}}